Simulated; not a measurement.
{"formula": "Zn3V2O8", "space_group": "Cmce", "property": "surface energy and band edges", "of": {"face": "(1 3 0)", "termination": "O (out of ZnO2), with O (out of VO) at 0.40 Å, Zn at 0.51 Å, half a plane of O at 0.81 Å, V (out of VO) at 1.19 Å, O at 1.35 Å, ZnO (out of ZnO2) at 1.62 Å and O at 1.89 Å beneath it as cut"}, "method": {"name": "r²SCAN on a slab, with HSE06 for the band edges that are marked so", "program": "dft", "known_error": "In our tests on ten faces, ionisation energies were on average 0.4 eV off in HSE06 and 0.8 in r²SCAN, and up to 1.1 and 1.7 too low (MgO), and seven faces' affinities 0.3 and 0.4 eV off on average, and up to 0.9 and 1.2; the surface energy is untested."}, "notes": ["The band edges are the crystal's own, and leave out the face's states in the gap.", "The cut isn't flat, but goes round some atoms.", "The cut breaks 22.6 Zn–O (2.01 to 2.19 Å) bonds per nm², for the two new faces together.", "The slab is bare and stoichiometric. A learned potential (PET-OMat) chose its cut and starting positions, from which r²SCAN relaxed it, with its middle held. A reconstruction may have been missed.", "The remaining notes are on the crystal's structure and ground state.", "In our tests on thirteen oxides of pentavalent V, the gap in r²SCAN was from 13% narrower than the measured one to 30% wider, and more often wider."], "caution": "Some of these results are doubtful; see the notes after them.", "values": {"surface_energy_J_per_m2": 0.63, "ionisation_energy_eV": 8.28, "electron_affinity_eV": 5.22, "ionisation_energy_hse06_eV": 9.13, "electron_affinity_hse06_eV": 4.81, "gap_at_face_eV": 2.79, "filled_surface_states_above_valence_top_eV": 0.28, "tensile_surface_stress_averaged_over_directions_N_per_m": 1.0, "outer_atoms_move_out_from_slab_middle_A": {"O": -0.13}}, "structure": {"cell": {"a": 6.052, "b": 11.54, "c": 8.243}, "sites": [["Zn", "4a", 0, 0, 0], ["Zn", "8e", 0.25, 0.1361, 0.25], ["V", "8f", 0, 0.1223, 0.6202], ["O", "8f", 0, 0.0005, 0.7547], ["O", "8f", 0, 0.2501, 0.2277], ["O", "16g", 0.2284, 0.1183, 0.5011]], "relaxed_in": "r²SCAN", "starting_structure": "a calculated one from the Materials Project", "slab": {"atoms": 156, "thickness_A": 19.5, "surface_cell": {"a": 8.24, "b": 10.76, "gamma": 90.0}}}, "ground_state": {"method": "r²SCAN", "program": "dft", "energy_above_hull_meV_per_atom": 0, "magnetic_order": "none"}, "notes_on_the_results": {"notes": ["Relaxing moves Zn atoms by up to 1.2 Å, so the values are of a face that has rearranged, and may no longer end as it was cut.", "The surface energy isn't converged with thickness: a thinner slab gives 0.69 J/m².", "The surface stress isn't converged with thickness: a thinner slab gives 0.6 N/m."]}, "run_times": {"this_property": ["The learned potential PET-OMat, first guess at the structure, which DFT may not use (26 atoms): 9 s on 4 vCPUs (AMD EPYC).", "The learned potential PET-OMat, screening and relaxations of candidate slabs, 4 runs: from 2.1 min (at most 128 atoms, 1 face) to 11 min (at most 128 atoms, 12 faces) on 16 vCPUs, summing to 23 min.", "r²SCAN relaxation in a fixed cell, 6 runs (cell with vacuum): from 2.4 min (52 atoms, 6 k-points, 6 steps) to 30 min (156 atoms, 4 k-points, 9 steps) on 16 vCPUs (AMD EPYC), summing to 54 min.", "r²SCAN single point, 7 runs (cell with vacuum): from 44 s (52 atoms, 12 k-points) to 7.1 min (156 atoms, 6 k-points) on 16 vCPUs (AMD EPYC), summing to 15 min.", "r²SCAN single point, 5 runs: from 16 s (26 atoms, 60 k-points) to 62 s (52 atoms, 4 k-points, cell with vacuum) on 4 vCPUs (AMD EPYC), summing to 2.9 min.", "r²SCAN single point with band energies, 3 runs (cell with vacuum): from 3.0 min (78 atoms, 12 k-points, bands at 16 k-points) to 60 min (156 atoms, 6 k-points, bands at 14 k-points) on 16 vCPUs (AMD EPYC), summing to 67 min.", "r²SCAN single point with band energies, 2 runs (26 atoms, bands at 1 k-point): 12 s (3×3×3 k-mesh) and 17 s (32 k-points) on 4 vCPUs (AMD EPYC).", "HSE06 single point with band energies (26 atoms, 3×3×3 k-mesh, bands at 5 k-points): 66 s on 16 vCPUs (AMD EPYC).", "HSE06 single point (104 atoms, 4 k-points, cell with vacuum): 3.3 h on 32 vCPUs (AMD EPYC).", "HSE06 single point, 2 runs (52 atoms, 4 k-points, cell with vacuum): 5.7 to 8.8 min each on 16 vCPUs (AMD EPYC).", "Together these used 152 vCPU-hours.", "These runs were for 3 cuts of its faces together."]}}